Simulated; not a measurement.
{"formula": "CaUBr6", "space_group": "C2/c", "property": "magnetic ordering temperature, exchange couplings and magnons", "method": {"name": "r²SCAN+rVV10 fit to collinear orders' energies, with a classical Monte Carlo", "program": "The DFT code and UppASD 6.0.2", "known_error": "Our tests had too few crystals with such spins to give its error."}, "notes": ["These values belong to the calculated collinear order, which may well not be the real one, and another order would have others.", "The couplings are from the energies of collinear orders, with the relaxed crystal held. 15 runs were made, in cells of up to 32 atoms. The k-meshes have 12 to 24 points.", "The Curie–Weiss temperature is much rougher than an ordering temperature, and can have the wrong sign where couplings compete.", "With the same couplings, quantum spins S would have mean-field and Curie–Weiss temperatures (S + 1)/S times as large as these classical ones.", "The remaining notes are on the crystal's structure and ground state.", "A partly filled 5f shell has several states in r²SCAN, and a calculation can end in one that is up to 0.1 eV per atom above the lowest, with another gap and another ranking of the magnetic orders.", "The ground state's moments on uranium are the spins alone, without the orbital moments that spin–orbit coupling brings. The real moments on uranium, and their order, may be quite different, or they may vanish.", "r²SCAN puts the filled 5f levels of uranium too high and the empty ones too low, so the real gap may be much wider than r²SCAN's, as it was by 1.5 to 2 eV in our tests of three dioxides.", "With spin–orbit coupling a gap in r²SCAN+rVV10 is usually too narrow, so it needn't be nearer the real one than the gap without.", "r²SCAN+rVV10 can choose the wrong magnetic order, or give one to a crystal that really has none."], "caution": "Some of these results are doubtful; see the notes after them.", "values": {"curie_temperature_K": null}, "structure": {"cell": {"a": 7.174, "b": 12.389, "c": 12.951, "beta": 100.66}, "sites": [["Ca", "4e", 0, 0.0835, 0.25], ["U", "4e", 0, 0.4165, 0.25], ["Br", "8f", 0.1067, 0.2556, 0.1222], ["Br", "8f", 0.1233, 0.425, 0.6259], ["Br", "8f", 0.1393, 0.0791, 0.6242]], "relaxed_in": "r²SCAN+rVV10", "starting_structure": "a guess, made by putting other elements into another crystal's structure, and relaxing or resizing it with learned potentials"}, "ground_state": {"method": "r²SCAN+rVV10", "program": "dft", "energy_above_hull_meV_per_atom": 13, "magnetic_order": "ferromagnetic", "kind_of_order_is_decided_in_this_method": false}, "notes_on_the_results": {"notes": ["Because of the f moments of U, none of the figures below is given as a value.", "They are fitted to E = −Σ J e·e over pairs of unit vectors, so a positive J favours parallel spins. There are 6 couplings, out to 9.0 Å, which take in those of longer bonds. The fit misses the energies by 0.00 meV per spin, where those energies span 0.20 meV per spin. The spins are U 2.0 μB, by the orders' net moments. Spin–orbit coupling is left out, and the functional describes the f moments of U badly, so what follows may be far from the truth.", "The chief couplings in meV, each with the first atom's number of such neighbours: U–U 0.00 (2 at 6.80 Å), +0.02 (4 at 7.16 Å), +0.02 (2 at 7.17 Å), +0.04 (2 at 7.95 Å), +0.02 (4 at 8.97 Å).", "All of one atom's couplings add up to: U +0.26 meV.", "In the model this order is stable against every small turn, so no spiral, canting or other order lies lower.", "In a classical Monte Carlo (UppASD) it orders at 0.81 K, against 1.0 K in mean field. The order's stiffness depends on distant couplings, which stand in for all longer ones, so the Monte Carlo's figure is rough. The Curie–Weiss temperature is +1.0 K for these classical spins.", "Magnons, by UppASD's linear spin-wave theory without anisotropy: their band is 0.41 meV wide, and the stiffness D of ħω = Dq² is 2.5 meV Å², the geometric mean of three principal values that run from 1.9 to 3.8. That is an exchange stiffness A of 0.01 pJ/m. But the long waves depend too much on distant couplings for that to be given as a value.", "The remaining notes are on the crystal's structure and ground state.", "The magnetic order is undecided, since the lowest states are too close to rank with confidence."]}, "run_times": {"this_property": ["r²SCAN+rVV10 single point, 15 runs (spin-polarised): from 12 s to 48 s (both of those: 32 atoms, 12 k-points) on 16 vCPUs, summing to 5.9 min.", "UppASD, classical Heisenberg Monte Carlo temperature scan with the model's ground state and spin waves (2 spins and 14 couplings per cell, supercells of some thousands of spins): 15 s on 16 vCPUs (Intel Xeon).", "Together these used 98 vCPU-minutes."]}}